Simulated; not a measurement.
{"formula": "ScFeC", "space_group": "Cmmm", "property": "plasma frequency and Fermi velocity", "method": {"name": "r²SCAN", "program": "The DFT code and BoltzTraP2 26.3.1", "known_error": "In our tests on 28 metals, its plasma frequencies missed the measured ones by 13% in the median and were mostly too high, most of all in the magnets Fe and FeSn, at 1.7 and 2.6 times the measured."}, "notes": ["BoltzTraP2 interpolated the bands from 335 irreducible k-points. The sums over the Fermi surface are at 300 K, without spin–orbit coupling. The plasma frequency is Drude's, unscreened. All electrons are taken to have one mean free path λ, which isn't calculated. Correlations that make electrons heavier are left out.", "These are the figures of the magnetic order that is given, and can change much with that order.", "The remaining notes are on the crystal's structure and ground state.", "r²SCAN puts the magnetic metals Cr, Fe and Co too low in energy beside many of their compounds, so one that has been made can seem unstable, most of all where that element is among its competing phases.", "r²SCAN can give a metal moments that are too large, or that the real one lacks, and can choose the wrong order."], "caution": "The crystal's structure or ground state is in some doubt; see the notes after the results.", "values": {"plasma_frequency_eV": 1.84, "rms_fermi_velocity_1e5_m_per_s": 1.88, "resistivity_times_mean_free_path_1e-16_ohm_m2": 30.4, "lowest_plasma_frequency_eV": 1.26, "highest_plasma_frequency_eV": 2.46, "resistivity_times_mean_free_path_along_best_axis_1e-16_ohm_m2": 18.9, "resistivity_times_mean_free_path_along_worst_axis_1e-16_ohm_m2": 48.6}, "structure": {"cell": {"a": 6.18, "b": 7.897, "c": 3.138}, "sites": [["Sc", "4i", 0, 0.2971, 0], ["Fe", "4h", 0.1957, 0, 0.5], ["C", "2a", 0, 0, 0], ["C", "2c", 0.5, 0, 0.5]], "relaxed_in": "r²SCAN", "starting_structure": "a calculated one from the Alexandria database"}, "ground_state": {"method": "r²SCAN", "program": "dft", "energy_above_hull_meV_per_atom": 161, "magnetic_order": "antiferromagnetic"}, "notes_on_the_results": {"notes": ["The plasma frequency is 2.46 eV along a, 1.60 along c and 1.26 along b, with a root mean square of 1.84. On their own k-mesh, these sums have 0.47 states per eV and atom at the Fermi level.", "The resistivity times λ is 18.9 × 10⁻¹⁶ Ω m² along a, 39.8 along c and 48.6 along b, with a harmonic mean of 30.4.", "The remaining notes are on the crystal's structure and ground state.", "In its magnetic order, a distortion shifts atoms by up to 0.02 Å, which is averaged out in the structure that is given."]}, "run_times": {"this_property": ["r²SCAN single point with band energies, 5 runs (24 atoms, 288 k-points, spin-polarised): from 56 s (bands at 58 k-points) to 2.0 min (bands at 320 k-points) on 16 vCPUs (AMD EPYC), summing to 7.9 min.", "BoltzTraP2, band interpolation and Boltzmann transport, 3 runs (24 atoms, 24 bands): from 4 s (58 irreducible k-points) to 6 s (335 irreducible k-points) on 4 vCPUs (AMD EPYC), summing to 14 s.", "Together these used 2.1 vCPU-hours."]}}